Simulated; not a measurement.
{"defect": "a vacancy of O", "place": "4.1 Å from the electrode's outer plane at interface 1, in the monoclinic HfO₂", "stack": "monoclinic HfO₂(001) between Ti₃AlC(001) electrodes", "series": ["A vacancy of O (4-fold in the interior), in a stack of monoclinic HfO₂(001) between Ti₃AlC(001) electrodes, by its depth"], "model": "The clean cell has 276 atoms and an area of 132 Å², with sides of 11.5 and 11.6 Å. It repeats the electrode and the oxide with no vacuum, so it's a shorted capacitor with two interfaces, whose outer planes of metal are 18.8 Å apart. The electrode is 5 atomic planes of cubic antiperovskite Ti₃AlC(001), ending in its planes of Ti and Al, as a stand-in for TiAlC. It's strained by −1.7% and −3.0% in the plane, to fit the oxide, which has r²SCAN's lattice. The oxide has its exact formula, with no further oxygen for the electrode. From interface 1 to 2, its planes of 10 cations have 10, 20, 20, 20, 20, 20 and 10 O atoms before, between and after them. The learned potential PET-MAD annealed its faces from 2200 K, with springs that kept the electrode whole and the layers from mixing. r²SCAN took the lowest of 2 such stacks, tried 14 local disturbances on it (none of the last round lowered it by over 0.06 eV), and relaxed its atoms and period. It is one model, and a real interface has many structures.", "method": "Plane-wave PAW DFT, with waves that fade out about a cutoff of 510 eV and end at 561, a shifted 2×2×1 k-mesh and 0.2 eV of Gaussian smearing, extrapolated to none. The meta-GGA r²SCAN and the screened hybrid HSE06 each relaxed all the atoms, and the meta-GGA LAK is a single point on r²SCAN's structures. Each functional's last run had a search for lower electronic states, and a free spin unless a note says otherwise. A hybrid gives the oxide the widest gap of these, and is the least suited to the metal. The learned potential PET-MAD relaxed 11 starts at this site. r²SCAN relaxed 3 of the resulting forms and the unrelaxed site, and then the lowest with its ions moved as for a higher and a lower charge. HSE06 began from r²SCAN's lowest, from any near rival of another charge, from the unrelaxed site, and with those moves if a level lay near the Fermi level. Before r²SCAN's lowest form was chosen, another learned potential relaxed 64 distortions of the best so far, which gave no new form to try. The lattice is the clean stack's. Every formation energy includes r²SCAN's step to a 4×4×1 mesh, which is −0.00 eV. The oxide's band edges are its bulk's in the same functional, lined up by the potential at its inner atoms. The cell is neutral, so any charge on the defect comes from the electrodes, whose Fermi level sets it. Every value is for this cell's 7.5 × 10¹³ defects per cm², with no correction to a lone defect. Inside the oxide that density favours smaller charges, lowers a positive defect's levels and raises a negative one's. No value has vibrations or temperature.", "known_errors": "Against 10 measured barriers for electrons, in stacks with stoichiometric interfaces, HSE06 was 1.34 eV off on average (42% of their size), mostly too low. That failed our check, as it did no better between like cases than predicting no change. Against 8 measured barriers for electrons, in stacks with oxidised interfaces, HSE06 was 0.80 eV off on average (25% of their size), mostly too low. That failed our check, as it did no better between like cases than predicting no change. A defect's shift of the barrier had the measured sign in 9 of 9 cases in HSE06, as a median over sites, though 7 of those medians were under 0.1 eV. No formation energy or size of a shift was checked. Where this model's barriers differ from a real gate's, a defect inside the oxide can take another charge there, and its energy differs by about its charge times that. In r²SCAN, doubling the cell's area (at one k-point) lowered the formation energies of charged defects inside the oxide by 0.07 to 0.21 eV in HfO₂ (four cases, averaging 3.5% of their mean size) and by 0.4 to 0.5 eV in SiO₂ (three, 23%). It moved two in amorphous Al₂O₃ by −0.1 and +0.7 eV, the second of which had rebuilt the small cell's glass, and two at an interface by up to 0.06 eV. A harder search, from other random starts, agreed within 0.02 eV in 22 of 23 sampled cases, and lowered one O vacancy in a glass by 1.4 eV (23%). Both used only PET-MAD. Further starts from another learned potential lowered 5 of 50 cases by over 0.1 eV, by a median of 0.4 eV (19%) and up to 4.8, and the method says whether this case had those. No search annealed, so a lower form can still be missed, above all in a glass.", "notes": ["With a free spin HSE06 makes a false magnet of this electrode (0.12 μB on its average atom), which its values here include.", "1 of HSE06's relaxations gave no result."], "conventions": "A formation energy exchanges atoms with O₂ molecules. Edges and peaks count from the Fermi level, and the near atoms' places from the defect, with z rising through the oxide from interface 1 to 2. The barrier runs from the Fermi level to the oxide's conduction edge, and HSE06's is for its own relaxed stack. The bands' shift fades towards a far electrode because the two are shorted. The barrier's shift follows that of the bands back to the nearer interface, and a positive one raises the electrode's effective work function. A peak is one in the density of Kohn–Sham states on the oxide's atoms near the defect, between −5 and +2.8 eV, and isn't a charge transition level. An orbital of both spins that lay wholly on those atoms would count as two states. The energy of moving this site's O atom elsewhere is the vacancy's formation energy plus that of the O in its new place, in a separate cell with r²SCAN's structure, so the two don't interact. A negative scavenging energy means that the electrode's interior would take it. An O that is added at the interface often takes another's site and pushes that one along it or into the oxide, so its energy depends on this model's structure.", "the_site_in_the_clean_stack_in_r²SCAN": [{"atom": "O124", "bonds_angstrom": ["Hf 2.13", "Hf 2.18", "Hf 2.19", "Hf 2.23"], "bader_charge": -1.38}], "formation_energy_eV": {"HSE06": 6.01, "LAK": 6.21, "r²SCAN": 6.26}, "scavenging_energies_eV": {"between the electrode's inner atoms": {"HSE06": 2.02, "LAK": 2.36, "r²SCAN": 2.09}, "in a vacancy of C that the electrode already has": {"HSE06": 0.74, "LAK": 1.05, "r²SCAN": 0.63}}, "moving_its_O_to_the_nearer_interface_eV": {"HSE06": 0.65, "LAK": 0.66, "r²SCAN": 0.67}, "electron_barrier_of_the_clean_interface_eV": {"HSE06": 0.88, "LAK": 0.69, "r²SCAN": 0.57}, "shift_of_that_barrier_eV": {"HSE06": 0.01, "LAK": 0.01, "r²SCAN": 0.02}, "agreement_of_the_functionals": {"formation_energy": "the same sign in all, with a spread of 0.25 eV, or 4% of its mean size", "shift_of_the_barrier": "within 0.02 eV of zero in all, with a spread of 0.01 eV"}, "relaxed_structure": {"HSE06": {"bonds_angstrom": {"Hf139": {"O149": 2.04, "O133": 2.05, "O154": 2.11, "O130": 2.15, "O119": 2.2, "O160": 2.29}, "Hf115": {"O105": 1.98, "O121": 2.07, "O100": 2.07, "O135": 2.12, "O130": 2.15}, "Hf109": {"O103": 2.0, "O105": 2.04, "O118": 2.06, "O129": 2.34, "Al94": 2.97}, "Hf144": {"O135": 2.05, "O150": 2.09, "O129": 2.1, "O165": 2.13, "O154": 2.15, "O159": 2.27}}, "distances_across_the_vacancy_angstrom": {"Hf115–Hf109": {"now": 3.38, "clean": 3.37}, "Hf115–Hf144": {"now": 3.39, "clean": 3.4}, "Hf139–Hf115": {"now": 3.38, "clean": 3.45}, "Hf139–Hf144": {"now": 3.47, "clean": 3.48}, "Hf109–Hf144": {"now": 3.59, "clean": 3.58}, "Hf139–Hf109": {"now": 3.83, "clean": 3.92}}, "largest_move_of_a_host_atom_angstrom": {"within 5 Å": 0.12, "beyond": 0.05}, "near_atoms_angstrom": {"Hf139": [0.32, -1.74, 1.1], "Hf115": [-1.85, -0.27, -1.03], "Hf109": [1.29, 0.89, -1.52], "Hf144": [-0.55, 1.6, 1.48], "O105": [-0.67, 0.92, -2.09], "O154": [0.36, -0.1, 2.44], "O130": [-1.6, -2.03, 0.18], "O129": [0.7, 2.51, 0.06], "O135": [-2.29, 1.15, 0.49], "O133": [2.31, -1.47, 0.67], "O103": [1.98, -0.92, -2.0], "O119": [0.69, -2.94, -0.7], "O100": [-1.63, -1.78, -2.42], "O118": [2.96, 1.77, -0.7], "O160": [-1.19, -2.16, 2.77], "O148": [3.06, 1.05, 1.91], "O159": [1.12, 2.45, 2.76], "O165": [-1.66, 1.23, 3.27], "O121": [-3.89, -0.36, -0.75], "O149": [0.74, -3.57, 1.91], "O150": [-1.45, 3.42, 1.94], "Al94": [1.99, 1.27, -4.38]}}, "r²SCAN": {"bonds_angstrom": {"Hf139": {"O149": 2.05, "O133": 2.05, "O154": 2.11, "O130": 2.16, "O119": 2.21, "O160": 2.29}, "Hf115": {"O105": 1.98, "O121": 2.07, "O100": 2.09, "O135": 2.12, "O130": 2.15}, "Hf109": {"O103": 1.99, "O105": 2.03, "O118": 2.05, "O129": 2.34, "Al94": 2.95}, "Hf144": {"O135": 2.07, "O150": 2.09, "O129": 2.1, "O165": 2.13, "O154": 2.15, "O159": 2.27}}, "distances_across_the_vacancy_angstrom": {"Hf115–Hf109": {"now": 3.4, "clean": 3.39}, "Hf115–Hf144": {"now": 3.37, "clean": 3.39}, "Hf139–Hf115": {"now": 3.38, "clean": 3.46}, "Hf139–Hf144": {"now": 3.46, "clean": 3.47}, "Hf109–Hf144": {"now": 3.59, "clean": 3.58}, "Hf139–Hf109": {"now": 3.84, "clean": 3.92}}, "largest_move_of_a_host_atom_angstrom": {"within 5 Å": 0.14, "beyond": 0.05}}}, "other_minima_without_the_electronic_search": {"r²SCAN": [{"eV_higher": 0.63}]}, "electrons": {"HSE06": {"oxide_edges_nearest_the_defect_in_the_clean_stack_eV": {"valence": -4.81, "conduction": 0.87}, "those_edges_as_the_layer_of_defects_shifts_them_eV": {"valence": -4.81, "conduction": 0.87}, "peaks_that_it_adds_in_that_gap": [{"eV": -1.95, "state": "filled", "states_on_the_near_atoms": 1.1, "mostly_on": ["Hf109", "Hf115", "Hf139", "Hf144"]}], "bader_electrons_gained_by_the_electrode": -0.07, "bader_charges": {"Hf139": 2.56, "Hf115": 2.06, "Hf109": 2.05, "Hf144": 2.6}, "their_changes_from_the_clean_stack": {"Hf139": -0.22, "Hf115": -0.65, "Hf109": -0.3, "Hf144": -0.18}, "spin_on_the_near_atoms_muB": 0.01, "shift_of_the_oxide's_bands_eV_by_distance_from_that_interface": {"4 Å": 0.0, "7 Å": 0.01, "10 Å": 0.01, "12 Å": 0.01, "15 Å": 0.0}}, "LAK": {"oxide_edges_nearest_the_defect_in_the_clean_stack_eV": {"valence": -4.11, "conduction": 0.69}, "those_edges_as_the_layer_of_defects_shifts_them_eV": {"valence": -4.1, "conduction": 0.7}, "peaks_that_it_adds_in_that_gap": [{"eV": -1.69, "state": "filled", "states_on_the_near_atoms": 1.2, "mostly_on": ["Hf109", "Hf115", "Hf139", "Hf144"]}], "bader_electrons_gained_by_the_electrode": -0.08, "bader_charges": {"Hf139": 2.56, "Hf115": 2.01, "Hf109": 2.07, "Hf144": 2.6}, "their_changes_from_the_clean_stack": {"Hf139": -0.23, "Hf115": -0.69, "Hf109": -0.29, "Hf144": -0.18}, "spin_on_the_near_atoms_muB": 0.01, "shift_of_the_oxide's_bands_eV_by_distance_from_that_interface": {"4 Å": 0.01, "7 Å": 0.01, "10 Å": 0.01, "12 Å": 0.01, "15 Å": 0.01}}, "r²SCAN": {"oxide_edges_nearest_the_defect_in_the_clean_stack_eV": {"valence": -4.01, "conduction": 0.57}, "those_edges_as_the_layer_of_defects_shifts_them_eV": {"valence": -4.0, "conduction": 0.58}, "peaks_that_it_adds_in_that_gap": [{"eV": -1.57, "state": "filled", "states_on_the_near_atoms": 1.1, "mostly_on": ["Hf109", "Hf115", "Hf139", "Hf144"]}], "bader_electrons_gained_by_the_electrode": -0.08, "bader_charges": {"Hf139": 2.49, "Hf115": 2.04, "Hf109": 1.99, "Hf144": 2.53}, "their_changes_from_the_clean_stack": {"Hf139": -0.24, "Hf115": -0.61, "Hf109": -0.3, "Hf144": -0.2}, "spin_on_the_near_atoms_muB": 0.02, "shift_of_the_oxide's_bands_eV_by_distance_from_that_interface": {"4 Å": 0.01, "7 Å": 0.01, "10 Å": 0.01, "12 Å": 0.01, "15 Å": 0.01}}}, "run_times": ["search of the defect's forms with the learned potential PET-MAD, 5 runs (275 to 277 atoms): 159 to 478 s each on 16 vCPUs (AMD EPYC).", "relaxation with r²SCAN (276 atoms): 187 s on 16 vCPUs (AMD EPYC).", "single point with r²SCAN, 8 runs (275 to 277 atoms): 1,720 to 4,886 s each on 32 vCPUs (AMD EPYC, Intel Xeon).", "relaxation with r²SCAN, 25 runs (275 to 277 atoms): 949 to 2,507 s each on 32 vCPUs (AMD EPYC, AMD EPYC 9755, Intel Xeon).", "relaxations with a learned potential, and not DFT, 5 runs (275 to 277 atoms): 9 to 12 s each on one shared H100.", "single point with r²SCAN, 4 runs (275 to 277 atoms): 71 to 109 s each on one H200.", "run in the DFT code that needed a larger machine, 2 runs (275 atoms): 2,480 to 4,728 s each on 60 vCPUs (Intel Xeon).", "single point with r²SCAN (275 atoms): 2,811 s on 60 vCPUs (AMD EPYC).", "single point with HSE06, 5 runs (276 to 277 atoms): 100 to 821 s each on one H200.", "relaxation with HSE06 (276 atoms): 247 s on one H200.", "relaxation with HSE06, 3 runs (275 atoms): 5,168 to 6,406 s each on 60 vCPUs (Intel Xeon).", "relaxation with HSE06 (275 atoms): 192 s on one H100.", "single point with HSE06, 3 runs (275 to 277 atoms): 108 to 522 s each on one H100.", "single point with LAK, 7 runs (275 to 277 atoms): 1,611 to 5,909 s each on 32 vCPUs (AMD EPYC, AMD EPYC 9755).", "survey of an interstitial's places with the learned potential PET-MAD, 2 runs (277 atoms): 99 to 151 s each on 16 vCPUs (AMD EPYC).", "single point with PBEsol, 5 runs (275 to 277 atoms): 1,761 to 3,371 s each on 32 vCPUs (AMD EPYC, Intel Xeon).", "single point with r²SCAN (276 atoms): 71 s on one H100."]}